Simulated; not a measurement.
{"series": "A free film of TiO2, 6 layers of cations thick, with 4 in each, at its crystal's own lattice, doped with 1 × (1 Zr for Ti) in the cell", "what_changes": "the phase and its face", "about": "These values are gathered from the members' own records, and the series may have further members that aren't given here. A pair of members is compared in the methods that have both. The methods disagree on it if two put it in opposite orders, each by more than any stated margin, and it's otherwise too close to tell if one is within that margin. Signs are counted likewise. A percentage is null where the mean size is within the margin. Agreement between methods doesn't show that they're right.", "quantities": [{"quantity": "the segregation energy from the middle to the top layer, in eV for each atom of the first-named dopant", "methods_and_checks": ["Single points, in VASP unless another code is named, on r²SCAN+rVV10 structures that the learned potential PET-MAD searched, at 0 K with static nuclei. One-shot HSE06 is HSE06's energy and levels on r²SCAN+rVV10's orbitals, without self-consistency. Each member is in the lowest form that was found to keep its phase and its dopants' depth, and their sites in those needn't be alike. r²SCAN+rVV10's segregation energies, against 4 estimated from annealed surfaces (Y in ZrO2 and Al2O3, Ca in MgO and Mg in Al2O3): 143% off on average (our mark is 50%), and 3 are too large in size; 4 of 4 have the right sign. This missed our marks. Their trends across dopants, and the solution energies, are unchecked. A search with twice the effort, from another seed, found a lower form, by over 0.05 eV a cell, in 3 of 35 of the dopants' depths that keep their phase. The largest gain was 1.05 eV a cell, or 70% of their mean solution energy."], "members": [{"member": "anatase (I4₁/amd), (101)", "r²SCAN+rVV10": -0.109, "r²SCAN": -0.107, "PBEsol": -0.105, "LDA": -0.133, "one-shot HSE06": -0.124}, {"member": "rutile (P4₂/mnm), (110)", "r²SCAN+rVV10": 0.062, "r²SCAN": 0.072, "PBEsol": 0.067, "LDA": 0.046, "one-shot HSE06": 0.1}], "agreement": {"margin": 0.03, "all methods": {"on_each_member's_sign": {"agree": 2, "disagree": 0}, "on_each_pair's_order": {"agree": 1, "disagree": 0}}, "r²SCAN against r²SCAN+rVV10": {"on_each_member's_sign": {"agree": 2, "disagree": 0}, "on_each_pair's_order": {"agree": 1, "disagree": 0}, "mean_difference": 0.006, "mean_absolute_difference_as_percent_of_the_mean_size": 7.0, "mean_absolute_difference_in_changes_between_members_as_percent_of_their_mean_size": 4.7}, "PBEsol against r²SCAN+rVV10": {"on_each_member's_sign": {"agree": 2, "disagree": 0}, "on_each_pair's_order": {"agree": 1, "disagree": 0}, "mean_difference": 0.0045, "mean_absolute_difference_as_percent_of_the_mean_size": 5.3, "mean_absolute_difference_in_changes_between_members_as_percent_of_their_mean_size": 0.6}, "LDA against r²SCAN+rVV10": {"on_each_member's_sign": {"agree": 2, "disagree": 0}, "on_each_pair's_order": {"agree": 1, "disagree": 0}, "mean_difference": -0.02, "mean_absolute_difference_as_percent_of_the_mean_size": 23.4, "mean_absolute_difference_in_changes_between_members_as_percent_of_their_mean_size": 4.7}, "one-shot HSE06 against r²SCAN+rVV10": {"on_each_member's_sign": {"agree": 2, "disagree": 0}, "on_each_pair's_order": {"agree": 1, "disagree": 0}, "mean_difference": 0.0115, "mean_absolute_difference_as_percent_of_the_mean_size": 31.0, "mean_absolute_difference_in_changes_between_members_as_percent_of_their_mean_size": 31.0}}}, {"quantity": "the segregation energy from the middle to the second layer, in eV for each atom of the first-named dopant", "methods_and_checks": ["Single points, in VASP unless another code is named, on r²SCAN+rVV10 structures that the learned potential PET-MAD searched, at 0 K with static nuclei. One-shot HSE06 is HSE06's energy and levels on r²SCAN+rVV10's orbitals, without self-consistency. Each member is in the lowest form that was found to keep its phase and its dopants' depth, and their sites in those needn't be alike. r²SCAN+rVV10's segregation energies, against 4 estimated from annealed surfaces (Y in ZrO2 and Al2O3, Ca in MgO and Mg in Al2O3): 143% off on average (our mark is 50%), and 3 are too large in size; 4 of 4 have the right sign. This missed our marks. Their trends across dopants, and the solution energies, are unchecked. A search with twice the effort, from another seed, found a lower form, by over 0.05 eV a cell, in 3 of 35 of the dopants' depths that keep their phase. The largest gain was 1.05 eV a cell, or 70% of their mean solution energy."], "members": [{"member": "anatase (I4₁/amd), (101)", "r²SCAN+rVV10": -0.052, "r²SCAN": -0.05, "PBEsol": -0.048, "LDA": -0.058, "one-shot HSE06": -0.054}, {"member": "rutile (P4₂/mnm), (110)", "r²SCAN+rVV10": -0.048, "r²SCAN": -0.051, "PBEsol": -0.04, "LDA": -0.027, "one-shot HSE06": -0.045}], "agreement": {"margin": 0.03, "all methods": {"on_each_member's_sign": {"agree": 1, "disagree": 0, "too_close_to_tell": 1}, "on_each_pair's_order": {"agree": 0, "disagree": 0, "too_close_to_tell": 1}}, "r²SCAN against r²SCAN+rVV10": {"on_each_member's_sign": {"agree": 2, "disagree": 0}, "on_each_pair's_order": {"agree": 0, "disagree": 0, "too_close_to_tell": 1}, "mean_difference": -0.0005, "mean_absolute_difference_as_percent_of_the_mean_size": 5.0, "mean_absolute_difference_in_changes_between_members_as_percent_of_their_mean_size": null}, "PBEsol against r²SCAN+rVV10": {"on_each_member's_sign": {"agree": 2, "disagree": 0}, "on_each_pair's_order": {"agree": 0, "disagree": 0, "too_close_to_tell": 1}, "mean_difference": 0.006, "mean_absolute_difference_as_percent_of_the_mean_size": 12.0, "mean_absolute_difference_in_changes_between_members_as_percent_of_their_mean_size": null}, "LDA against r²SCAN+rVV10": {"on_each_member's_sign": {"agree": 1, "disagree": 0, "too_close_to_tell": 1}, "on_each_pair's_order": {"agree": 0, "disagree": 0, "too_close_to_tell": 1}, "mean_difference": 0.0075, "mean_absolute_difference_as_percent_of_the_mean_size": 27.0, "mean_absolute_difference_in_changes_between_members_as_percent_of_their_mean_size": null}, "one-shot HSE06 against r²SCAN+rVV10": {"on_each_member's_sign": {"agree": 2, "disagree": 0}, "on_each_pair's_order": {"agree": 0, "disagree": 0, "too_close_to_tell": 1}, "mean_difference": 0.0005, "mean_absolute_difference_as_percent_of_the_mean_size": 5.0, "mean_absolute_difference_in_changes_between_members_as_percent_of_their_mean_size": null}}}, {"quantity": "the segregation energy from the second to the top layer, in eV for each atom of the first-named dopant", "methods_and_checks": ["Single points, in VASP unless another code is named, on r²SCAN+rVV10 structures that the learned potential PET-MAD searched, at 0 K with static nuclei. One-shot HSE06 is HSE06's energy and levels on r²SCAN+rVV10's orbitals, without self-consistency. Each member is in the lowest form that was found to keep its phase and its dopants' depth, and their sites in those needn't be alike. r²SCAN+rVV10's segregation energies, against 4 estimated from annealed surfaces (Y in ZrO2 and Al2O3, Ca in MgO and Mg in Al2O3): 143% off on average (our mark is 50%), and 3 are too large in size; 4 of 4 have the right sign. This missed our marks. Their trends across dopants, and the solution energies, are unchecked. A search with twice the effort, from another seed, found a lower form, by over 0.05 eV a cell, in 3 of 35 of the dopants' depths that keep their phase. The largest gain was 1.05 eV a cell, or 70% of their mean solution energy."], "members": [{"member": "anatase (I4₁/amd), (101)", "r²SCAN+rVV10": -0.057, "r²SCAN": -0.057, "PBEsol": -0.057, "LDA": -0.074, "one-shot HSE06": -0.07}, {"member": "rutile (P4₂/mnm), (110)", "r²SCAN+rVV10": 0.11, "r²SCAN": 0.123, "PBEsol": 0.107, "LDA": 0.073, "one-shot HSE06": 0.146}], "agreement": {"margin": 0.03, "all methods": {"on_each_member's_sign": {"agree": 2, "disagree": 0}, "on_each_pair's_order": {"agree": 1, "disagree": 0}}, "r²SCAN against r²SCAN+rVV10": {"on_each_member's_sign": {"agree": 2, "disagree": 0}, "on_each_pair's_order": {"agree": 1, "disagree": 0}, "mean_difference": 0.0065, "mean_absolute_difference_as_percent_of_the_mean_size": 7.8, "mean_absolute_difference_in_changes_between_members_as_percent_of_their_mean_size": 7.8}, "PBEsol against r²SCAN+rVV10": {"on_each_member's_sign": {"agree": 2, "disagree": 0}, "on_each_pair's_order": {"agree": 1, "disagree": 0}, "mean_difference": -0.0015, "mean_absolute_difference_as_percent_of_the_mean_size": 1.8, "mean_absolute_difference_in_changes_between_members_as_percent_of_their_mean_size": 1.8}, "LDA against r²SCAN+rVV10": {"on_each_member's_sign": {"agree": 2, "disagree": 0}, "on_each_pair's_order": {"agree": 1, "disagree": 0}, "mean_difference": -0.027, "mean_absolute_difference_as_percent_of_the_mean_size": 32.3, "mean_absolute_difference_in_changes_between_members_as_percent_of_their_mean_size": 12.0}, "one-shot HSE06 against r²SCAN+rVV10": {"on_each_member's_sign": {"agree": 2, "disagree": 0}, "on_each_pair's_order": {"agree": 1, "disagree": 0}, "mean_difference": 0.0115, "mean_absolute_difference_as_percent_of_the_mean_size": 29.3, "mean_absolute_difference_in_changes_between_members_as_percent_of_their_mean_size": 29.3}}}, {"quantity": "the solution energy in the middle, against the dopants' and the host's own compounds, in eV for each atom of the first-named dopant", "methods_and_checks": ["Single points, in VASP unless another code is named, on r²SCAN+rVV10 structures that the learned potential PET-MAD searched, at 0 K with static nuclei. One-shot HSE06 is HSE06's energy and levels on r²SCAN+rVV10's orbitals, without self-consistency. Each member is in the lowest form that was found to keep its phase and its dopants' depth, and their sites in those needn't be alike. r²SCAN+rVV10's segregation energies, against 4 estimated from annealed surfaces (Y in ZrO2 and Al2O3, Ca in MgO and Mg in Al2O3): 143% off on average (our mark is 50%), and 3 are too large in size; 4 of 4 have the right sign. This missed our marks. Their trends across dopants, and the solution energies, are unchecked. A search with twice the effort, from another seed, found a lower form, by over 0.05 eV a cell, in 3 of 35 of the dopants' depths that keep their phase. The largest gain was 1.05 eV a cell, or 70% of their mean solution energy."], "members": [{"member": "anatase (I4₁/amd), (101)", "r²SCAN+rVV10": 0.634, "r²SCAN": 0.612, "PBEsol": 0.586, "LDA": 0.583, "one-shot HSE06": 0.545}, {"member": "rutile (P4₂/mnm), (110)", "r²SCAN+rVV10": 0.704, "r²SCAN": 0.69, "PBEsol": 0.635, "LDA": 0.589, "one-shot HSE06": 0.601}], "agreement": {"margin": 0.03, "all methods": {"on_each_member's_sign": {"agree": 2, "disagree": 0}, "on_each_pair's_order": {"agree": 0, "disagree": 0, "too_close_to_tell": 1}}, "r²SCAN against r²SCAN+rVV10": {"on_each_member's_sign": {"agree": 2, "disagree": 0}, "on_each_pair's_order": {"agree": 1, "disagree": 0}, "mean_difference": -0.018, "mean_absolute_difference_as_percent_of_the_mean_size": 2.7, "mean_absolute_difference_in_changes_between_members_as_percent_of_their_mean_size": 11.4}, "PBEsol against r²SCAN+rVV10": {"on_each_member's_sign": {"agree": 2, "disagree": 0}, "on_each_pair's_order": {"agree": 1, "disagree": 0}, "mean_difference": -0.0585, "mean_absolute_difference_as_percent_of_the_mean_size": 8.7, "mean_absolute_difference_in_changes_between_members_as_percent_of_their_mean_size": 30.0}, "LDA against r²SCAN+rVV10": {"on_each_member's_sign": {"agree": 2, "disagree": 0}, "on_each_pair's_order": {"agree": 0, "disagree": 0, "too_close_to_tell": 1}, "mean_difference": -0.083, "mean_absolute_difference_as_percent_of_the_mean_size": 12.4, "mean_absolute_difference_in_changes_between_members_as_percent_of_their_mean_size": 91.4}, "one-shot HSE06 against r²SCAN+rVV10": {"on_each_member's_sign": {"agree": 2, "disagree": 0}, "on_each_pair's_order": {"agree": 1, "disagree": 0}, "mean_difference": -0.096, "mean_absolute_difference_as_percent_of_the_mean_size": 14.3, "mean_absolute_difference_in_changes_between_members_as_percent_of_their_mean_size": 20.0}}}, {"quantity": "the solution energy in the top layer, against the dopants' and the host's own compounds, in eV for each atom of the first-named dopant", "methods_and_checks": ["Single points, in VASP unless another code is named, on r²SCAN+rVV10 structures that the learned potential PET-MAD searched, at 0 K with static nuclei. One-shot HSE06 is HSE06's energy and levels on r²SCAN+rVV10's orbitals, without self-consistency. Each member is in the lowest form that was found to keep its phase and its dopants' depth, and their sites in those needn't be alike. r²SCAN+rVV10's segregation energies, against 4 estimated from annealed surfaces (Y in ZrO2 and Al2O3, Ca in MgO and Mg in Al2O3): 143% off on average (our mark is 50%), and 3 are too large in size; 4 of 4 have the right sign. This missed our marks. Their trends across dopants, and the solution energies, are unchecked. A search with twice the effort, from another seed, found a lower form, by over 0.05 eV a cell, in 3 of 35 of the dopants' depths that keep their phase. The largest gain was 1.05 eV a cell, or 70% of their mean solution energy."], "members": [{"member": "anatase (I4₁/amd), (101)", "r²SCAN+rVV10": 0.525, "r²SCAN": 0.505, "PBEsol": 0.481, "LDA": 0.451, "one-shot HSE06": 0.42}, {"member": "rutile (P4₂/mnm), (110)", "r²SCAN+rVV10": 0.766, "r²SCAN": 0.762, "PBEsol": 0.703, "LDA": 0.636, "one-shot HSE06": 0.702}], "agreement": {"margin": 0.03, "all methods": {"on_each_member's_sign": {"agree": 2, "disagree": 0}, "on_each_pair's_order": {"agree": 1, "disagree": 0}}, "r²SCAN against r²SCAN+rVV10": {"on_each_member's_sign": {"agree": 2, "disagree": 0}, "on_each_pair's_order": {"agree": 1, "disagree": 0}, "mean_difference": -0.012, "mean_absolute_difference_as_percent_of_the_mean_size": 1.9, "mean_absolute_difference_in_changes_between_members_as_percent_of_their_mean_size": 6.6}, "PBEsol against r²SCAN+rVV10": {"on_each_member's_sign": {"agree": 2, "disagree": 0}, "on_each_pair's_order": {"agree": 1, "disagree": 0}, "mean_difference": -0.0535, "mean_absolute_difference_as_percent_of_the_mean_size": 8.3, "mean_absolute_difference_in_changes_between_members_as_percent_of_their_mean_size": 7.9}, "LDA against r²SCAN+rVV10": {"on_each_member's_sign": {"agree": 2, "disagree": 0}, "on_each_pair's_order": {"agree": 1, "disagree": 0}, "mean_difference": -0.102, "mean_absolute_difference_as_percent_of_the_mean_size": 15.8, "mean_absolute_difference_in_changes_between_members_as_percent_of_their_mean_size": 23.2}, "one-shot HSE06 against r²SCAN+rVV10": {"on_each_member's_sign": {"agree": 2, "disagree": 0}, "on_each_pair's_order": {"agree": 1, "disagree": 0}, "mean_difference": -0.0845, "mean_absolute_difference_as_percent_of_the_mean_size": 13.1, "mean_absolute_difference_in_changes_between_members_as_percent_of_their_mean_size": 17.0}}}, {"quantity": "the change in the top's vacuum level over the bottom's, with the dopants in the top layer, in eV", "methods_and_checks": ["Single points, in VASP unless another code is named, on r²SCAN+rVV10 structures that the learned potential PET-MAD searched, at 0 K with static nuclei. One-shot HSE06 is HSE06's energy and levels on r²SCAN+rVV10's orbitals, without self-consistency. Each member is in the lowest form that was found to keep its phase and its dopants' depth, and their sites in those needn't be alike. It hasn't been checked against measurements. A search with twice the effort, from another seed, found a lower form, by over 0.05 eV a cell, in 3 of 35 of the dopants' depths that keep their phase. The largest gain was 1.05 eV a cell, or 70% of their mean solution energy. A doped film often has several nearly tied forms, and which is lowest can change the vacuum's step by 1 eV, or as much as its whole size."], "members": [{"member": "anatase (I4₁/amd), (101)", "r²SCAN+rVV10": 0.15, "r²SCAN": 0.15, "PBEsol": 0.14, "LDA": 0.14}, {"member": "rutile (P4₂/mnm), (110)", "r²SCAN+rVV10": -0.33, "r²SCAN": -0.33, "PBEsol": -0.32, "LDA": -0.32}], "agreement": {"margin": 0.05, "all methods": {"on_each_member's_sign": {"agree": 2, "disagree": 0}, "on_each_pair's_order": {"agree": 1, "disagree": 0}}, "r²SCAN against r²SCAN+rVV10": {"on_each_member's_sign": {"agree": 2, "disagree": 0}, "on_each_pair's_order": {"agree": 1, "disagree": 0}, "mean_difference": 0.0, "mean_absolute_difference_as_percent_of_the_mean_size": 0.0, "mean_absolute_difference_in_changes_between_members_as_percent_of_their_mean_size": 0.0}, "PBEsol against r²SCAN+rVV10": {"on_each_member's_sign": {"agree": 2, "disagree": 0}, "on_each_pair's_order": {"agree": 1, "disagree": 0}, "mean_difference": 0.0, "mean_absolute_difference_as_percent_of_the_mean_size": 4.2, "mean_absolute_difference_in_changes_between_members_as_percent_of_their_mean_size": 4.2}, "LDA against r²SCAN+rVV10": {"on_each_member's_sign": {"agree": 2, "disagree": 0}, "on_each_pair's_order": {"agree": 1, "disagree": 0}, "mean_difference": 0.0, "mean_absolute_difference_as_percent_of_the_mean_size": 4.2, "mean_absolute_difference_in_changes_between_members_as_percent_of_their_mean_size": 4.2}}}]}